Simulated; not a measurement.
{"formula": "Ca3Ga", "space_group": "P4_2/n", "property": "orbital make-up of the electronic states", "method": {"name": "r²SCAN, with Löwdin's projections of the states", "program": "our DFT code", "known_error": "In our tests on 61 crystals, our DFT code and VASP agreed within 0.05 eV on a centre and 1 point on a share nine times in ten, but another choice of orbitals often changes a share by 10 to 60% of itself, and typically moves a centre by 0.1 eV, or by 0.3 for an early metal's d and 0.7 for a metal's p."}, "notes": ["Our DFT code projects the states on free atoms' orbitals, made orthogonal by Löwdin's method, and our own script averages over energy, so counts and shares are approximate.", "A shell's centre is the mean energy of the middle 80% of its filled states, over all its element's atoms, and its marks are the means around their 10% and 90% points. Its count includes its share of the bonds, so a formally empty shell has one too.", "Energies are from the Fermi level, and states are counted down to −17 eV. A shell may have gaps between its marks, so its centre is a mean and needn't be a level. Weight in a distant band can pull a mark far out, and the centre too.", "Densities of states are of both spins, and are converged to about 5%, except beside narrow peaks and in dips. Those at the Fermi level are averaged over about 0.1 eV, so beside a steep edge they take in its tail.", "The rest of the states lies in shells that aren't named, such as most elements' outer s, or in no orbital, as between the atoms. Most metals' empty p shells aren't projected on, so their neighbours' counts and shares take in part of that weight.", "The empty d shell of Ca is projected on for the shares, and not for the counts.", "The d shell of Ca is wide enough to take in part of the neighbours' states, so its weight at the Fermi level can be too high."], "caution": "The crystal's structure or ground state is in some doubt; see the notes after the results.", "structure": {"origin_choice": 2, "cell": {"a": 12.828, "c": 6.406}, "sites": [["Ca", "8g", 0.0264, 0.5822, 0.2242], ["Ca", "8g", 0.1179, 0.208, 0.0235], ["Ca", "8g", 0.1323, 0.6654, 0.7176], ["Ga", "8g", 0.038, 0.2013, 0.5298]], "relaxed_in": "r²SCAN", "starting_structure": "a calculated one from the Alexandria database"}, "values": {"filled_shells": {"Ga 4s": {"electrons_per_atom": 1.7, "centre_eV": -5.77, "lower_mark_eV": -6.3, "upper_mark_eV": -3.2}, "Ga 4p": {"electrons_per_atom": 3.7, "centre_eV": -1.15, "lower_mark_eV": -2.4, "upper_mark_eV": -0.3}}, "states_at_the_fermi_level_per_eV_per_atom": 0.54, "mean_states_per_eV_per_atom_in_ranges_from_the_fermi_level": {"−1.5 to 0 eV": 0.69, "−0.3 to 0 eV": 0.53, "0 to 0.3 eV": 0.74, "0 to 1.5 eV": 1.0}, "shares_at_the_fermi_level_percent": {"Ca 3d": 56, "Ga 4p": 27, "the rest": 16}, "states_at_the_fermi_level_per_eV_per_atom_of_its_element": {"Ca 3d": 0.41, "Ga 4s": 0.01, "Ga 4p": 0.59}}, "ground_state": {"method": "r²SCAN", "program": "our DFT code", "energy_above_hull_meV_per_atom": 46, "magnetic_order": "ferromagnetic", "kind_of_order_is_decided_in_this_method": false}, "notes_on_the_results": {"notes": ["Within 1.5 eV of the Fermi level the density of states, per eV and atom and averaged over about 0.1 eV, is highest (1.18) at +0.85 eV. Within 1.5 eV of the Fermi level it is lowest (0.48) at −0.10 eV.", "The remaining notes are on the crystal's structure and ground state.", "The magnetic order is undecided, since the lowest states are too close to rank with confidence. DFT often gives a metal weak moments that the real one lacks, so this one's may not be real."]}, "run_times": {"this_property": ["Our DFT code, r²SCAN single point with density of states, 2 runs (32 atoms, 54 k-points, 250-point k-mesh for the density of states, spin-polarised): 8.0 to 8.3 min each on 16 vCPUs (Intel Xeon).", "Of these, the runs added for the analysis of the shells (methods run: r²SCAN) used 2.1 vCPU-hours.", "Of these, the runs added for the analysis of the Fermi level (methods run: r²SCAN) used 2.2 vCPU-hours.", "A calculation may also rest on runs that weren't added for it."]}}